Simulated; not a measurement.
{"formula": "LiFeF5", "space_group": "C2/c", "property": "band gap", "method": {"name": "HSE06, without phonons or spin–orbit coupling", "program": "dft", "known_error": "In our tests on 44 magnetic insulators of 3d metals, HSE06 missed the measured gap, mostly an edge of absorption, by 0.7 eV on average, and was usually too wide."}, "notes": ["Whether the gap is direct is judged in the zone of the magnetic cell, which is twice as large as the crystal's primitive cell and folds its bands.", "Excitations within a partly filled d shell can absorb light far below this gap.", "The remaining notes are on the crystal's structure and ground state.", "r²SCAN+U can choose the wrong magnetic order, or give one to a crystal that really has none."], "structure": {"cell": {"a": 8.399, "b": 5.808, "c": 7.575, "beta": 118.56}, "sites": [["Li", "4e", 0, 0.4746, 0.25], ["Fe", "4a", 0, 0, 0], ["F", "4e", 0, 0.1149, 0.25], ["F", "8f", 0.0381, 0.2891, 0.9547], ["F", "8f", 0.2354, 0.048, 0.6378]], "relaxed_in": "r²SCAN+U (U = 2.5 eV on Fe)", "starting_structure": "a calculated one from the Materials Project"}, "values": {"band_gap_eV": 3.19, "gap_type": "indirect", "least_direct_gap_eV": 3.24, "sizes_of_the_largest_moments_within_atomic_spheres_μB": {"Fe": 3.23}}, "ground_state": {"method": "r²SCAN+U", "program": "dft", "energy_above_hull_meV_per_atom": 13, "band_gap_eV": 1.67, "magnetic_order": "antiferromagnetic"}, "run_times": {"this_property": ["HSE06 single point with band energies (28 atoms, 24 k-points, bands at 5 k-points, spin-polarised): 55 s on 16 vCPUs (Intel Xeon)."]}}